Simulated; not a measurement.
{"formula": "Mn2TaSi", "space_group": "Fm-3m", "property": "magnetocrystalline anisotropy and orbital moments", "method": {"name": "r²SCAN with spin–orbit coupling, by second variation with a local stand-in for r²SCAN's exchange–correlation kernel in the spins' response", "program": "dft", "known_error": "We haven't tested its orbital moments against measurements."}, "notes": ["Orbital moments are means over a site's atoms, within atomic spheres, in second variation, and positive where parallel to the atom's spin.", "The finest k-mesh has 729 points, with 41 empty bands and a smearing of 0.1 eV.", "The remaining notes are on the crystal's structure and ground state.", "r²SCAN can give a metal moments that are too large, or that the real one lacks, and can choose the wrong order."], "values": {"anisotropy_constant_MJ_per_m3": null, "spin_magnetisation_T": 0.24, "orbital_moments_μB": {"spins along a": {"Mn": 0.025, "Ta": -0.019}}}, "structure": {"cell": {"a": 5.83}, "sites": [["Mn", "8c", 0.25, 0.25, 0.25], ["Ta", "4a", 0, 0, 0], ["Si", "4b", 0.5, 0.5, 0.5]], "relaxed_in": "r²SCAN", "starting_structure": "a calculated one from the Alexandria database"}, "ground_state": {"method": "r²SCAN", "program": "dft", "energy_above_hull_meV_per_atom": 171, "magnetic_order": "ferromagnetic"}, "notes_on_the_results": {"notes": ["Spin–orbit coupling is added to the collinear state by second variation. In r²SCAN the spin moments within atomic spheres are Mn 0.65, Ta −0.18, Si −0.03 μB.", "The crystal and its order are cubic, so to second order in the coupling no direction is favoured. The fourth-order constant that is left isn't calculated. In a metal it is usually some hundredths of a MJ/m³, but can be much more where an atom has a large orbital moment."]}, "run_times": {"this_property": ["r²SCAN single point with force-theorem magnetic anisotropy (4 atoms, 9×9×9 k-mesh, spin-polarised): 21 s on 4 vCPUs (Intel Xeon)."]}}